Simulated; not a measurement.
{"formula": "Sr3TaO6", "space_group": "P2_1/c", "property": "Bader charges", "method": {"name": "r²SCAN, with Bader's analysis of the density", "program": "our DFT code", "known_error": "In our tests on over 100 crystals, our DFT code's and VASP's mean charges of an element differed by 0.01 e in the median, and by about 0.3 e at most, in perchlorates, where our DFT code's match a calculation with all the electrons."}, "notes": ["Sites are numbered by element in the order of the structure's list, and are given only where an element's atoms differ by 0.05 e or more.", "A Bader charge is not an oxidation state: in a salt it's usually smaller, and in an alloy it also counts how the atoms share the space.", "Our own script averages the atoms' charges, and gives any maximum of the density on a bond between two like atoms of a non-metal or metalloid to those atoms.", "Electrons between the atoms, as in an electride, count as an atom's unless the density has a maximum there.", "The values leave out spin–orbit coupling.", "The remaining notes are on the crystal's structure and ground state.", "Without a U, r²SCAN can turn an insulating oxide or halide with moments into a metal.", "r²SCAN can give a metal moments that are too large, or that the real one lacks, and can choose the wrong order."], "caution": "The crystal's structure or ground state is in some doubt; see the notes after the results.", "structure": {"cell": {"a": 5.89, "b": 6.157, "c": 10.216, "beta": 124.61}, "sites": [["Sr", "2a", 0, 0, 0], ["Sr", "4e", 0.2226, 0.0535, 0.7415], ["Ta", "2d", 0.5, 0, 0.5], ["O", "4e", 0.1799, 0.1772, 0.4523], ["O", "4e", 0.2586, 0.7359, 0.4293], ["O", "4e", 0.392, 0.0537, 0.2793]], "relaxed_in": "r²SCAN", "starting_structure": "a calculated one from the Alexandria database"}, "values": {"mean_charges_e": {"Sr": 1.61, "Ta": 3.0, "O": -1.31}, "charges_of_unlike_sites_e": {"O1": -1.37, "O2": -1.27, "O3": -1.28}, "mean_basin_volumes_Å3": {"Sr": 16.8, "Ta": 9.0, "O": 15.5}}, "ground_state": {"method": "r²SCAN", "program": "our DFT code", "energy_above_hull_meV_per_atom": 83, "magnetic_order": "ferromagnetic", "kind_of_order_is_decided_in_this_method": false}, "notes_on_the_results": {"notes": ["The remaining notes are on the crystal's structure and ground state.", "The magnetic order is undecided, since the lowest states are too close to rank with confidence."]}, "run_times": {"this_property": ["Our DFT code, r²SCAN single point with Bader charges (20 atoms, 294 k-points, spin-polarised): 40 s on 16 vCPUs (AMD EPYC)."]}}